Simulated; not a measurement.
{"series": "Loss of F from ReFₙ as a radical, in the gas", "what_changes": "the number of ligands, n", "about": "These values are gathered from the members' own records, and the series may have further members that aren't given here. A pair of members is compared in the methods that have both. The methods disagree on it if two put it in opposite orders, each by more than any stated margin, and it's otherwise too close to tell if one is within that margin. Signs are counted likewise. A percentage is null where the mean size is within the margin. Agreement between methods doesn't show that they're right.", "quantities": [{"quantity": "the reaction's enthalpy at 298 K, in kJ/mol", "methods_and_checks": ["Single points, in Gaussian bases, on PBE0-D3(BJ) structures, with shared vibrational and spin–orbit terms. CCSD(T) is in a triple-zeta basis, with MP2's correction to quadruple zeta. A member may never have been made. The check that follows covers only the members that are marked as within it. On 30 measured transition metals' bond enthalpies (nearly all to F, Cl or methyl, and none of them to Zr or Hf), ωB97M-V is off by a mean of 18 kJ/mol (4.8%), and passes the marks that were set beforehand."], "members": [{"member": "ReF6", "note": "It's within the check. ReF6 has a degenerate ground state, whose spin–orbit lowering (about 17 kJ/mol to first order) is treated only roughly, and may be missed in part or wholly. Every method shares that error.", "ωB97M-V": 367.3, "PBE0-D3(BJ)": 375.4, "r²SCAN-D4": 427.9, "ωB97M(2)": 384.2, "CCSD(T)": 372.5}, {"member": "ReF5", "note": "It's within the check.", "ωB97M-V": 382.4, "PBE0-D3(BJ)": 376.1, "r²SCAN-D4": 402.3, "ωB97M(2)": 386.9, "CCSD(T)": 379.4}, {"member": "ReF4", "note": "It's within the check.", "ωB97M-V": 448.0, "PBE0-D3(BJ)": 456.9, "r²SCAN-D4": 476.9, "ωB97M(2)": 450.2, "CCSD(T)": 448.0}, {"member": "ReF3", "note": "It's within the check.", "ωB97M-V": 447.4, "PBE0-D3(BJ)": 420.8, "r²SCAN-D4": 455.9, "ωB97M(2)": 444.2, "CCSD(T)": 425.3}, {"member": "ReF2", "note": "It's within the check. The methods disagree on the spin of ReF: the septet is lower in r²SCAN-D4. Every value is for the quintet.", "ωB97M-V": 525.2, "PBE0-D3(BJ)": 556.3, "r²SCAN-D4": 576.9, "ωB97M(2)": 543.3, "CCSD(T)": 540.5}, {"member": "ReF", "note": "It's within the check. The methods disagree on the spin of ReF: the septet is lower in r²SCAN-D4. Every value is for the quintet.", "ωB97M-V": 405.9, "PBE0-D3(BJ)": 405.9, "r²SCAN-D4": 430.8, "ωB97M(2)": 407.9, "CCSD(T)": 391.4}], "agreement": {"margin": 4.0, "all methods": {"on_each_member's_sign": {"agree": 6, "disagree": 0}, "on_each_pair's_order": {"agree": 12, "disagree": 1, "too_close_to_tell": 2}}, "PBE0-D3(BJ) against ωB97M-V": {"on_each_member's_sign": {"agree": 6, "disagree": 0}, "on_each_pair's_order": {"agree": 13, "disagree": 0, "too_close_to_tell": 2}, "mean_difference": 2.53, "mean_absolute_difference_as_percent_of_the_mean_size": 3.1, "mean_absolute_difference_in_changes_between_members_as_percent_of_their_mean_size": 33.3}, "r²SCAN-D4 against ωB97M-V": {"on_each_member's_sign": {"agree": 6, "disagree": 0}, "on_each_pair's_order": {"agree": 12, "disagree": 1, "too_close_to_tell": 2}, "mean_difference": 32.4, "mean_absolute_difference_as_percent_of_the_mean_size": 7.5, "mean_absolute_difference_in_changes_between_members_as_percent_of_their_mean_size": 35.0}, "ωB97M(2) against ωB97M-V": {"on_each_member's_sign": {"agree": 6, "disagree": 0}, "on_each_pair's_order": {"agree": 13, "disagree": 0, "too_close_to_tell": 2}, "mean_difference": 6.75, "mean_absolute_difference_as_percent_of_the_mean_size": 1.8, "mean_absolute_difference_in_changes_between_members_as_percent_of_their_mean_size": 14.9}, "CCSD(T) against ωB97M-V": {"on_each_member's_sign": {"agree": 6, "disagree": 0}, "on_each_pair's_order": {"agree": 14, "disagree": 0, "too_close_to_tell": 1}, "mean_difference": -3.18, "mean_absolute_difference_as_percent_of_the_mean_size": 2.3, "mean_absolute_difference_in_changes_between_members_as_percent_of_their_mean_size": 24.2}}}, {"quantity": "the length of the bond that breaks, in Å", "methods_and_checks": ["Relaxed in PBE0-D3(BJ), in the DFT code. On 33 measured gas-phase bond lengths, PBE0-D3(BJ) is off by a mean of 0.009 Å (0.5%), and passes the marks that were set beforehand."], "members": [{"member": "ReF6", "PBE0-D3(BJ)": 1.828}, {"member": "ReF5", "PBE0-D3(BJ)": 1.892}, {"member": "ReF4", "PBE0-D3(BJ)": 1.85}, {"member": "ReF3", "PBE0-D3(BJ)": 1.811}, {"member": "ReF2", "PBE0-D3(BJ)": 1.913}, {"member": "ReF", "PBE0-D3(BJ)": 1.828}]}]}